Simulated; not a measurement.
{"formula": "K2SrGeCl6", "space_group": "R3", "property": "spin–orbit splittings at the band edges", "method": {"name": "r²SCAN with spin–orbit coupling", "program": "dft", "known_error": "In our tests on 11 semiconductors with no atom heavier than tellurium, r²SCAN's split-off energies were typically 5% under the measured ones (in Carrier and Wei, arXiv:cond-mat/0403409), while its gaps are usually too narrow, and its spin splittings have had only one test against measurement (Sakano et al., arXiv:1205.3005)."}, "notes": ["The bands, and so the gap, were made self-consistent with spin–orbit coupling, with no atom moved.", "Coordinates of k are in the reciprocal axes of the conventional cell.", "The remaining notes are on the crystal's structure and ground state.", "The gap of a halide in r²SCAN+rVV10 is typically 25 to 35% too narrow, by our tests."], "structure": {"cell": {"a": 7.511, "c": 18.369}, "sites": [["K", "3a", 0, 0, 0], ["K", "3a", 0, 0, 0.4995], ["Sr", "3a", 0, 0, 0.2235], ["Ge", "3a", 0, 0, 0.7206], ["Cl", "9b", 0.0688, 0.3362, 0.795], ["Cl", "9b", 0.0828, 0.72, 0.3004]], "relaxed_in": "r²SCAN+rVV10", "starting_structure": "a calculated one from the Alexandria database"}, "values": {"r²SCAN_gap_without_the_coupling_eV": 4.29, "r²SCAN_gap_with_the_coupling_eV": 4.24, "valence_top_at": "zone-boundary point k = (0, 0, 1.5)", "conduction_bottom_at": "near k = (0.42, 0.04, 0.5)", "valence_spin_splitting_meV": 0, "valence_spin_splitting_coefficient_α_eV_Å": "under 0.05", "conduction_spin_splitting_meV": 28, "conduction_spin_splitting_coefficient_α_eV_Å": 0.22}, "ground_state": {"method": "r²SCAN+rVV10", "program": "dft", "energy_above_hull_meV_per_atom": 76, "magnetic_order": "none"}, "notes_on_the_results": {"notes": ["Without the coupling, the conduction edge at the zone-boundary point k = (0.5, 0, 0.5) has three levels within 316 meV. With it, the second pair of levels there lies 163 meV higher than the first, and the third 378 meV higher. The closest fit to one threefold level has a split-off energy of 170 meV. That doesn't count as a value, since levels so far apart may be unrelated, and fit by chance.", "Without the coupling, the valence edge isn't a threefold level that lies clear of the other bands, so it gets no split-off energy.", "Spins at the valence edge: the band's two branches lie within 1 meV of each other. Near the zone-boundary point k = (0, 0, 1.5) they have no splitting that is linear in k, or one with a coefficient under 0.05 eV Å. The fit gives about 0.021, which is too small to be resolved here.", "Spins at the conduction edge: the band's two branches lie 28 meV apart. The edge lies 0.070 Å⁻¹ from the zone-boundary point k = (0.5, 0, 0.5), where time reversal makes them meet, and 7.3 meV lower than the band there. Near that point they part by 2αk, with a linear coefficient α of 0.22 eV Å roughly along [1 0 0], 0.13 roughly along [1 3 0], and next to nothing at right angles to both. The spins mix Rashba's pattern with a radial one. Their component along any one axis makes up at most 85% of their squared length, with each direction of k weighted by its splitting squared. The points that are equivalent to it, or nearly, have other axes, and over them all the share is 35%. Rashba's pattern makes up 69% of the spins' squared length, with the same weights."]}, "run_times": {"this_property": ["r²SCAN single point, 2 runs (10 atoms): 5 s (3×3×3 k-mesh) and 10 s (5×5×5 k-mesh) on 4 vCPUs (AMD EPYC).", "r²SCAN single point with band energies, 2 runs (10 atoms, 3×3×3 k-mesh): 13 s (bands at 10 k-points) and 29 s (bands at 42 k-points) on 4 vCPUs (Intel Xeon).", "r²SCAN+SOC single point with band energies (10 atoms, 3×3×3 k-mesh, with a search for the band edges over many further k-points): 39 s on 16 vCPUs (Intel Xeon).", "Together these used 14 vCPU-minutes."]}}